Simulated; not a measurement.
{"formula": "Ti2Fe2Ru2GaAl", "space_group": "P-4m2", "property": "magnetic moments under pressure", "method": {"name": "r²SCAN, from cells of slightly less and more volume with the shape and atoms relaxed, at 0 K", "program": "dft", "known_error": "In our tests of r²SCAN on three strongly magnetic metals, the net moment's fall with pressure was within 12% of the measured one in two of them, but three times too small in YFe₂, and in 29 crystals whose d ln m/d ln V was 1 or more, another meta-GGA found no magnetic order in half, and typically differed by a factor of two in the rest."}, "notes": ["The remaining notes are on the crystal's structure and ground state.", "r²SCAN puts the magnetic metals Cr, Fe and Co too low in energy beside many of their compounds, so one that has been made can seem unstable, most of all where that element is among its competing phases.", "r²SCAN can give a metal moments that are too large, or that the real one lacks, and can choose the wrong order."], "caution": "Some of these results are doubtful; see the notes after them.", "structure": {"cell": {"a": 4.249, "c": 5.933}, "sites": [["Ti", "1a", 0, 0, 0], ["Ti", "1c", 0.5, 0.5, 0.5], ["Fe", "2g", 0, 0.5, 0.251], ["Ru", "2g", 0, 0.5, 0.7456], ["Ga", "1b", 0.5, 0.5, 0], ["Al", "1d", 0, 0, 0.5]], "relaxed_in": "r²SCAN", "starting_structure": "a calculated one from the Open Quantum Materials Database"}, "values": {"log_moment_slope_with_log_volume": 2.19, "hydrostatic_bulk_modulus_GPa": 183}, "ground_state": {"method": "r²SCAN", "program": "dft", "energy_above_hull_meV_per_atom": 80, "magnetic_order": "antiferromagnetic"}, "notes_on_the_results": {"notes": ["With 2% less and more volume (steps of 0.02 in ln V), and the shape and atoms relaxed, in the same magnetic order, the pressure changes by +3.82 and −3.49 GPa, which is a bulk modulus of 183 GPa. Each 1% of volume changes a by 0.35% and c by 0.31%.", "The integral of the spin density's size, which is 0.60 μB per atom, changes by −4.42% when squeezed and by +4.35% when stretched, so d ln m/d ln V is 2.19.", "Its elastic constants didn't settle whether the structure is mechanically stable, and these results are for it with its symmetry kept."]}, "run_times": {"this_property": ["r²SCAN relaxation in a fixed cell, 7 runs (32 atoms, 192 k-points, spin-polarised): from 74 s (2 steps) to 2.6 min (3 steps) on 16 vCPUs (AMD EPYC), summing to 12 min."]}}